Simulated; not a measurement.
{"material": "amorphous SiO₂/largely crystalline HfO₂ with an oxide layer of 50% Sr and 50% Y", "family": "dipole layers between amorphous silica and largely crystalline hafnia", "design": {"dopant": "Sr", "codopant": "Y", "share": 50}, "added_cations_1e14_per_cm2": {"Sr": 3.63, "Y": 3.63}, "method": "Learned potentials made this structure. NEP89 quenched the two films, and PET-MAD relaxed them, and then, with every mass set to 25 u, melted the middle of the stack at 5000 K, held it at 3200 K for 4.5 ps, cooled it to 1400 K in 9 ps and then to 100 K, and relaxed it. r²SCAN at 500 eV (PAW, Γ point, dipole correction) then relaxed it for up to 12 steps, towards 0.12 eV/Å. Atoms tagged 0 stayed where the potentials put them, and those tagged 2 moved as one body. The undoped stacks' and crystalline oxides' values were calculated beforehand in the DFT code, with the same PAW files. A threshold shift is the vacuum step of a blank, which is the same stack with a layer of HfO₂, less this stack's.", "check_against_measurements": "This method missed its check: for six elements, differences between mean shifts were 0.32 V off, where 0.25 was allowed and predicting no change gives 0.44. That supports a large change's direction, and not its size. The other quantities are unchecked. Measured with Sr alone, in other stacks: the most negative of five caps of unknown dose (Kirsch et al., Applied Physics Letters, 2008), whose shifts were 0.25 to 0.6 V in size (Sivasubramani et al., VLSI Symposium 2007). Measured with Y alone, in other stacks: −0.14 V for 0.1 nm of its oxide, and −0.22 V for 0.7 nm (Zheng et al., IEEE Transactions on Electron Devices, 2022).", "limits": "There is no silicon channel, gate metal or fixed charge, and the layer was put at the interface by hand. The potentials have no explicit long-range electrostatics. PET-MAD's energies favour large dipoles more than r²SCAN's do, so it probably exaggerates differences between layers. The slab's free faces can set its gap. The melt's height is fixed by an assumed volume for each oxide, which the added thickness mostly repeats.", "note": "This is one small glass. Its step scatters from glass to glass by 0.6 to 1.2 V, depending on the layer, so only the mean of many is a prediction. A state's shares are as the DFT code divides it among the atoms, and another division would give other shares.", "zero_of_the_shifts": "The blank only adds HfO₂ to HfO₂, which should shift nothing, yet its vacuum step lies 0.26 ± 0.05 V from that of the stack with no layer, for an unknown cause. So the zero of these shifts is unsure by about that much, and those from the blank were mostly more negative than the measured ones.", "threshold_shift_of_all_cells_V": {"mean": -0.611, "standard_error": 0.078, "cells": 128, "mean_from_the_stack_with_no_layer": -0.346}, "r2SCAN": {"vacuum_step_hafnia_less_silica_eV": -0.451, "slab_gap_eV": 3.96, "highest_filled_state_shares": {"Si": 0.01, "O": 0.92, "Hf": 0.01, "Y": 0.02, "Sr": 0.05}, "lowest_empty_state_shares": {"Si": 0.24, "O": 0.67, "Hf": 0.04, "Y": 0.03, "Sr": 0.02}, "threshold_shift_V": -0.797, "largest_force_left_eV_per_angstrom": 0.078, "dopants": {"Sr": {"effective_coordination_number": 5.28, "oxygen_bond_angstrom": 2.52, "share_of_its_oxygens_on_Si": 0.4, "share_of_its_oxygens_on_Hf": 0.47}, "Y": {"effective_coordination_number": 4.79, "oxygen_bond_angstrom": 2.23, "share_of_its_oxygens_on_Si": 0.22, "share_of_its_oxygens_on_Hf": 0.67}}, "Si_O_Si_bridges": 45, "oxygens_on_one_Si": 6, "O_O_bonds": 0}, "structure_from_the_learned_potentials": {"cell_angstrom": [10.5, 10.5, 29.0], "elements": "Si O O O O O O Si O Si O O Si O Si Si O O O O O O O Si O Si Si Si O Si O O Si O Si O O O Si Si O O O O O O Si Si O O O O O O Si Si O O O O O Si Si O O O O Si O Si O Si Hf O O Hf O O Hf Hf Hf O O Hf O O Hf O O O O O O Hf Hf O O Hf O O O O O O O O Hf O O Hf O O Hf Hf O O Hf O O O O O O Hf O Hf O O O Hf O O O Hf Hf Hf Hf O O O O O Hf Hf O Y O Y O O O Sr O O Sr O Y O O Sr Sr Y", "tags": "111010101010111010011001010101100011111010010110000111001101001101000001211112221112221121212212111211121112221221221211222121111212212121212222111111111111111111", "positions_angstrom": [[6.552, 3.814, 13.308], [2.343, 10.321, 11.087], [4.276, 9.049, 9.851], [4.388, 4.452, 6.025], [4.862, 6.681, 10.536], [7.135, 4.186, 5.958], [9.504, 1.511, 10.791], [8.097, 5.47, 6.334], [6.167, 3.089, 11.897], [2.338, 1.19, 5.77], [6.303, 1.434, 9.749], [5.652, 2.505, 7.403], [5.409, 7.886, 9.617], [7.391, 5.287, 10.364], [8.519, 5.291, 11.517], [0.326, 8.301, 8.395], [9.076, 9.412, 11.522], [5.387, 7.601, 8.003], [7.51, 8.94, 6.936], [7.3, 0.726, 12.055], [4.501, 6.899, 13.161], [2.685, 3.723, 7.738], [7.8, 0.941, 7.527], [9.748, 2.876, 9.957], [9.202, 10.196, 5.381], [6.105, 1.547, 11.354], [0.176, 9.542, 5.712], [3.752, 6.516, 11.758], [9.549, 5.746, 5.633], [3.119, 1.258, 11.232], [8.947, 6.893, 11.53], [5.148, 8.707, 5.741], [6.307, 1.23, 8.174], [0.181, 9.492, 7.326], [2.749, 8.919, 10.406], [5.375, 4.623, 14.074], [9.477, 8.175, 9.278], [5.612, 6.822, 15.604], [7.474, 4.583, 8.93], [5.132, 10.328, 5.997], [7.803, 4.876, 12.926], [1.743, 5.409, 5.797], [5.978, 4.854, 8.239], [3.03, 5.14, 11.769], [0.517, 6.892, 7.604], [3.197, 1.905, 9.707], [4.636, 6.056, 14.555], [0.481, 6.482, 6.03], [0.49, 7.967, 5.245], [2.345, 2.781, 5.312], [3.814, 0.568, 5.452], [6.947, 8.289, 10.135], [1.645, 8.577, 9.274], [9.716, 4.214, 11.061], [2.765, 4.144, 6.167], [6.256, 7.944, 6.672], [8.331, 3.179, 9.159], [7.052, 2.751, 14.401], [8.501, 5.274, 7.909], [4.657, 0.941, 11.697], [6.557, 0.323, 5.334], [7.849, 10.387, 6.265], [8.915, 0.522, 11.964], [2.635, 7.768, 11.548], [1.267, 0.123, 5.14], [0.691, 2.749, 9.192], [5.297, 0.058, 7.623], [2.272, 2.344, 8.483], [1.971, 1.234, 7.353], [5.749, 4.013, 6.849], [7.004, 6.656, 6.054], [8.513, 8.207, 10.563], [10.034, 2.212, 23.425], [4.545, 2.296, 18.052], [7.282, 3.905, 20.174], [1.007, 5.829, 19.744], [4.568, 0.431, 19.735], [3.636, 3.961, 23.851], [2.194, 7.46, 22.33], [4.784, 5.709, 23.418], [3.429, 3.92, 18.615], [1.619, 0.482, 20.124], [7.188, 9.066, 18.169], [10.032, 5.712, 23.433], [6.034, 5.71, 21.833], [6.076, 0.459, 23.799], [0.729, 2.342, 19.66], [2.221, 5.595, 18.117], [8.884, 7.463, 23.86], [4.473, 9.251, 17.865], [8.888, 0.468, 23.86], [2.008, 2.349, 18.157], [8.885, 3.96, 23.855], [4.783, 9.207, 23.423], [0.866, 9.111, 19.675], [0.784, 9.205, 21.848], [4.907, 5.145, 17.932], [8.475, 3.834, 18.365], [10.109, 7.292, 19.905], [0.827, 3.963, 23.798], [7.216, 7.444, 20.257], [4.714, 3.91, 20.133], [0.604, 2.894, 14.804], [3.312, 9.208, 22.036], [8.916, 3.967, 16.454], [9.629, 9.474, 18.694], [10.45, 9.023, 16.305], [8.563, 2.213, 22.036], [0.828, 0.462, 23.798], [7.449, 7.462, 22.326], [7.048, 2.336, 18.082], [3.636, 7.46, 23.85], [10.035, 9.211, 23.435], [5.984, 5.629, 19.666], [8.562, 9.214, 22.049], [3.308, 5.71, 22.034], [8.237, 0.435, 18.015], [0.79, 2.211, 21.842], [3.773, 0.853, 16.07], [1.717, 9.451, 17.848], [0.782, 5.715, 21.846], [3.315, 2.209, 22.041], [6.077, 3.967, 23.798], [5.824, 2.116, 19.747], [3.636, 0.458, 23.854], [5.692, 9.15, 19.565], [9.846, 0.41, 16.522], [4.845, 7.287, 19.436], [2.024, 3.981, 20.233], [7.45, 0.463, 22.332], [2.088, 7.546, 20.198], [8.561, 5.713, 22.045], [6.076, 7.456, 23.794], [8.559, 7.603, 18.698], [7.447, 3.963, 22.326], [3.311, 0.393, 17.946], [4.783, 2.21, 23.43], [9.476, 1.923, 18.852], [6.037, 2.216, 21.848], [7.173, 0.476, 20.043], [0.826, 7.462, 23.808], [6.037, 9.206, 21.841], [2.198, 3.96, 22.325], [2.199, 0.459, 22.327], [7.614, 5.77, 18.284], [9.158, 2.019, 15.133], [9.201, 8.428, 14.847], [5.721, 1.956, 16.128], [7.331, 0.672, 16.246], [9.684, 0.762, 13.324], [10.232, 4.333, 19.208], [1.895, 0.895, 14.43], [2.363, 2.058, 12.349], [3.256, 5.821, 15.372], [0.832, 4.988, 16.007], [0.024, 5.995, 13.924], [4.034, 7.072, 17.272], [1.288, 9.01, 14.874], [9.822, 7.188, 17.122], [8.111, 6.31, 15.398], [1.212, 4.12, 12.724], [0.101, 7.966, 13.338]]}, "structure_after_r2SCAN": {"cell_angstrom": [10.5, 10.5, 29.0], "elements": "Si O O O O O O Si O Si O O Si O Si Si O O O O O O O Si O Si Si Si O Si O O Si O Si O O O Si Si O O O O O O Si Si O O O O O O Si Si O O O O O Si Si O O O O Si O Si O Si Hf O O Hf O O Hf Hf Hf O O Hf O O Hf O O O O O O Hf Hf O O Hf O O O O O O O O Hf O O Hf O O Hf Hf O O Hf O O O O O O Hf O Hf O O O Hf O O O Hf Hf Hf Hf O O O O O Hf Hf O Y O Y O O O Sr O O Sr O Y O O Sr Sr Y", "tags": "111010101010111010011001010101100011111010010110000111001101001101000001211112221112221121212212111211121112221221221211222121111212212121212222111111111111111111", "positions_angstrom": [[6.688, 3.73, 13.275], [2.383, 10.274, 11.072], [4.297, 9.005, 9.853], [4.388, 4.452, 6.025], [4.866, 6.604, 10.448], [7.135, 4.186, 5.958], [9.473, 1.428, 10.65], [8.097, 5.47, 6.334], [6.279, 3.008, 11.87], [2.338, 1.19, 5.77], [6.335, 1.409, 9.738], [5.652, 2.505, 7.403], [5.427, 7.847, 9.612], [7.403, 5.25, 10.359], [8.566, 5.25, 11.477], [0.326, 8.301, 8.395], [9.137, 9.352, 11.479], [5.387, 7.601, 8.003], [7.51, 8.94, 6.936], [7.345, 0.611, 12.008], [4.631, 6.768, 13.041], [2.685, 3.723, 7.738], [7.8, 0.941, 7.527], [9.734, 2.828, 9.891], [9.202, 10.196, 5.381], [6.164, 1.473, 11.341], [0.176, 9.542, 5.712], [3.794, 6.421, 11.688], [9.549, 5.746, 5.633], [3.178, 1.202, 11.198], [9.004, 6.84, 11.467], [5.148, 8.707, 5.741], [6.307, 1.23, 8.174], [0.181, 9.492, 7.326], [2.774, 8.867, 10.404], [5.474, 4.488, 14.009], [9.455, 8.156, 9.227], [5.859, 6.74, 15.429], [7.473, 4.566, 8.92], [5.132, 10.328, 5.997], [7.887, 4.84, 12.897], [1.743, 5.409, 5.797], [5.978, 4.854, 8.239], [3.04, 5.067, 11.66], [0.517, 6.892, 7.604], [3.218, 1.869, 9.679], [4.824, 5.97, 14.453], [0.481, 6.482, 6.03], [0.49, 7.967, 5.245], [2.345, 2.781, 5.312], [3.814, 0.568, 5.452], [6.961, 8.239, 10.141], [1.633, 8.549, 9.296], [9.718, 4.144, 11.002], [2.765, 4.144, 6.167], [6.256, 7.944, 6.672], [8.323, 3.158, 9.098], [7.277, 2.672, 14.317], [8.501, 5.274, 7.909], [4.714, 0.868, 11.66], [6.557, 0.323, 5.334], [7.849, 10.387, 6.265], [8.966, 0.461, 11.88], [2.678, 7.698, 11.531], [1.267, 0.123, 5.14], [0.702, 2.726, 9.168], [5.297, 0.058, 7.623], [2.272, 2.344, 8.483], [1.971, 1.234, 7.353], [5.749, 4.013, 6.849], [7.004, 6.656, 6.054], [8.534, 8.16, 10.541], [10.514, 2.092, 23.226], [4.958, 2.155, 17.915], [7.732, 3.792, 19.982], [1.44, 5.705, 19.563], [5.03, 0.312, 19.61], [4.116, 3.841, 23.653], [2.673, 7.34, 22.131], [5.264, 5.589, 23.219], [3.87, 3.811, 18.426], [2.11, 0.36, 19.873], [7.646, 8.936, 17.984], [10.512, 5.591, 23.235], [6.514, 5.59, 21.634], [6.556, 0.339, 23.6], [1.175, 2.236, 19.454], [2.652, 5.49, 17.957], [9.364, 7.342, 23.661], [4.917, 9.153, 17.731], [9.367, 0.348, 23.661], [2.422, 2.254, 17.946], [9.365, 3.84, 23.656], [5.262, 9.087, 23.225], [1.315, 8.971, 19.482], [1.263, 9.085, 21.649], [5.321, 5.052, 17.749], [8.892, 3.709, 18.194], [10.556, 7.178, 19.726], [1.307, 3.843, 23.599], [7.676, 7.33, 20.067], [5.159, 3.8, 19.945], [0.88, 2.839, 14.711], [3.791, 9.088, 21.837], [9.216, 3.882, 16.277], [10.091, 9.339, 18.466], [10.817, 8.916, 16.137], [9.043, 2.093, 21.837], [1.307, 0.341, 23.599], [7.929, 7.342, 22.128], [7.47, 2.201, 17.905], [4.115, 7.339, 23.652], [10.514, 9.091, 23.236], [6.418, 5.52, 19.473], [9.042, 9.094, 21.85], [3.788, 5.59, 21.836], [8.682, 0.311, 17.847], [1.27, 2.09, 21.644], [4.123, 0.705, 15.971], [2.172, 9.26, 17.655], [1.262, 5.594, 21.648], [3.794, 2.088, 21.843], [6.556, 3.846, 23.6], [6.268, 2.0, 19.575], [4.116, 0.338, 23.656], [6.163, 9.033, 19.4], [10.297, 0.338, 16.337], [5.29, 7.18, 19.291], [2.471, 3.859, 20.036], [7.93, 0.343, 22.133], [2.544, 7.423, 19.988], [9.041, 5.593, 21.846], [6.555, 7.336, 23.595], [9.006, 7.474, 18.516], [7.927, 3.843, 22.128], [3.717, 0.25, 17.864], [5.262, 2.09, 23.232], [9.906, 1.814, 18.686], [6.516, 2.096, 21.649], [7.638, 0.349, 19.853], [1.306, 7.342, 23.609], [6.517, 9.086, 21.642], [2.678, 3.839, 22.127], [2.679, 0.339, 22.128], [8.035, 5.657, 18.101], [9.453, 1.954, 15.018], [9.493, 8.378, 14.747], [6.086, 1.735, 16.008], [7.756, 0.52, 16.091], [9.8, 0.774, 13.174], [10.696, 4.221, 18.937], [2.198, 0.858, 14.453], [2.468, 2.005, 12.33], [3.468, 5.795, 15.303], [1.13, 4.94, 15.896], [0.165, 5.921, 13.773], [4.359, 6.995, 17.174], [1.587, 8.917, 14.658], [10.249, 7.039, 16.934], [8.383, 6.233, 15.282], [1.248, 4.003, 12.601], [0.329, 7.888, 13.186]]}, "run_times": ["melt and quench of 2 cells with the learned potential PET-MAD, 64 runs (162 atoms): 1,998 to 7,492 s each on 4 vCPUs (AMD EPYC, Intel Xeon).", "r²SCAN relaxation, 128 runs (162 atoms): 122 to 1,138 s each on 16 vCPUs (AMD EPYC, Intel Xeon).", "HSE06 single point, 4 runs (162 atoms): 464 to 1,174 s each on 16 vCPUs (AMD EPYC, Intel Xeon)."]}